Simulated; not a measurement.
{"formula": "Co2TiIn", "space_group": "P4/mmm", "property": "electric field gradients and quadrupole couplings", "method": {"name": "r²SCAN", "program": "dft", "known_error": "In our tests on 74 crystals, none a known magnet or with a U, 83 quadrupole couplings lay typically 10% from the measured ones, but small ones can be far off, and in four salts with nearly degenerate d orbitals Fe's Mössbauer splittings were mostly 1.6 to 3 times too large."}, "notes": ["The gradients are for atoms at rest. Vzz is the tensor's principal value of largest size. A coupling is the size of eQVzz/h, for the isotope's tabulated quadrupole moment Q (Stone, IAEA, INDC(NDS)-0833, 2021).", "Spin–orbit coupling is left out, which can move the gradients at and beside In. In our tests it moved some heavy elements' by next to nothing, and Bi's in Bi₂Se₃ by over half.", "The gradients are those of the magnetic state, whose order, uneven filling of the orbitals or slight distortion can give a site a gradient or an asymmetry that the structure's symmetry forbids. Where it makes a site's atoms differ, the largest is given. An NQR line leaves out the hyperfine field of that order, which would split it.", "The remaining notes are on the crystal's structure and ground state.", "r²SCAN puts the magnetic metals Cr, Fe and Co too low in energy beside many of their compounds, so one that has been made can seem unstable, most of all where that element is among its competing phases.", "r²SCAN can give a metal moments that are too large, or that the real one lacks, and can choose the wrong order."], "caution": "Some of these results are doubtful; see the notes after them.", "values": {"sites": {"Co": {"Vzz_1e21_V_per_m2": -2.49, "asymmetry": 0.0, "isotope": "59Co", "quadrupole_coupling_size_MHz": 25.3, "highest_NQR_line_MHz": 5.42}, "Ti": {"Vzz_1e21_V_per_m2": 2.54, "asymmetry": 0.0, "isotope": "49Ti", "quadrupole_coupling_size_MHz": 15.2, "highest_NQR_line_MHz": 3.25}, "In": {"Vzz_1e21_V_per_m2": -9.79, "asymmetry": 0.0, "Vzz_axis": "along c", "isotope": "115In", "quadrupole_coupling_size_MHz": 183, "highest_NQR_line_MHz": 30.5}}}, "structure": {"cell": {"a": 3.037, "c": 6.178}, "sites": [["Co", "2g", 0, 0, 0.2211], ["Ti", "1c", 0.5, 0.5, 0], ["In", "1d", 0.5, 0.5, 0.5]], "relaxed_in": "r²SCAN", "starting_structure": "a calculated one from the Open Quantum Materials Database"}, "ground_state": {"method": "r²SCAN", "program": "dft", "energy_above_hull_meV_per_atom": 40, "magnetic_order": "antiferromagnetic"}, "notes_on_the_results": {"notes": ["By Löwdin's projections, In's p orbital along the axis of Vzz holds 1.03 electrons, and the two across it 0.80 each on average. These counts move charge from anions to cations, so they compare only between sites with like neighbours, and to about 0.03 electron. In our tests such counts followed large changes of a gradient, but not always those of about 10%.", "At Co and Ti, a coarser mesh of k-points may change the gradient by up to a quarter, or by 0.04 × 10²¹ V/m² where it is small.", "The remaining notes are on the crystal's structure and ground state.", "The crystal lies 40 meV per atom above another structure of this formula, one from the Materials Project in space group Fm-3m."]}, "run_times": {"this_property": ["r²SCAN single point with electric field gradients, 2 runs (8 atoms, spin-polarised): 25 s (1,734 k-points) and 39 s (3,528 k-points) on 16 vCPUs (AMD EPYC).", "r²SCAN single point (8 atoms, 1,936 k-points, spin-polarised): 33 s on 16 vCPUs (AMD EPYC).", "Together these used 26 vCPU-minutes."]}}